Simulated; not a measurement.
{"formula": "SbOF3", "space_group": "Imma", "property": "effective masses", "method": {"name": "r²SCAN+rVV10 without spin–orbit coupling or phonons, as the bare bands' conductivity masses, averaged over each edge's carriers at 300 K", "program": "The DFT code and BoltzTraP2 26.3.1", "known_error": "We have no test on bands as narrow as its holes', whose masses depend strongly on the functional, and whose real carriers often hop as small polarons, while in our tests the electrons' masses of 12 semiconductors were 8% off HSE06's."}, "notes": ["A carrier's mass is the harmonic mean over directions.", "The distance to the next band is the least at one k-point, among the states within 0.1 eV of the edge.", "The remaining notes are on the crystal's structure and ground state.", "The gap of a halide in r²SCAN+rVV10 is typically 25 to 35% too narrow, by our tests."], "caution": "The crystal's structure or ground state is in some doubt; see the notes after the results.", "values": {"electron_mass_mₑ": 0.56, "electron_masses_by_direction_mₑ": {"along a": 0.4, "along b": 0.65, "along c": 0.75}, "electron_density_of_states_mass_mₑ": 0.57, "effective_density_of_conduction_states_at_300_K_per_cm3": 1.1e+19, "conduction_bottom_at": "Γ", "distance_to_the_next_conduction_band_eV": 2.68, "hole_mass_mₑ": 3.1, "hole_masses_by_direction_mₑ": {"along a": 2.1, "along b": 3.4, "along c": 5.2}, "hole_density_of_states_mass_mₑ": 3.0, "effective_density_of_valence_states_at_300_K_per_cm3": 1.3e+20, "valence_top_at": "Γ", "distance_to_the_next_valence_band_eV": 0.45}, "structure": {"cell": {"a": 6.158, "b": 7.464, "c": 5.718}, "sites": [["Sb", "4c", 0.25, 0.25, 0.25], ["O", "4e", 0, 0.25, 0.0469], ["F", "4e", 0, 0.25, 0.4922], ["F", "8g", 0.25, -0.0022, 0.25]], "relaxed_in": "r²SCAN+rVV10", "starting_structure": "a calculated one from the Alexandria database"}, "ground_state": {"method": "r²SCAN+rVV10", "program": "dft", "energy_above_hull_meV_per_atom": 95, "magnetic_order": "none"}, "notes_on_the_results": {"notes": ["The remaining notes are on the crystal's structure and ground state.", "Another structure of this formula, one built by analogy with a form of IOF₃, in space group P2_12_12_1, whose strongest bonds, judged by their lengths, form a three-dimensional network, lies 89 meV per atom below the crystal."]}, "run_times": {"this_property": ["r²SCAN+rVV10 single point with band energies, 2 runs (10 atoms, 4×4×4 k-mesh): 4 s (bands at 23 k-points) and 6 s (bands at 77 k-points) on 4 vCPUs (AMD EPYC).", "r²SCAN+rVV10 single point with band energies, 4 runs (10 atoms, 4×4×4 k-mesh): from 4 s (bands at 170 k-points) to 5 s (bands at 320 k-points) on 16 vCPUs (AMD EPYC), summing to 17 s.", "BoltzTraP2, band interpolation and Boltzmann transport (10 atoms, 3 bands, 363 irreducible k-points): 32 s on 4 vCPUs (AMD EPYC).", "Together these used 7.3 vCPU-minutes."]}}